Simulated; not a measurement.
{"formula": "Ca6As3O2", "space_group": "I4/mmm", "property": "orbital make-up of the electronic states", "method": {"name": "r²SCAN, with Löwdin's projections of the states", "program": "our DFT code", "known_error": "In our tests on 61 crystals, our DFT code and VASP agreed within 0.05 eV on a centre and 1 point on a share nine times in ten, but another choice of orbitals often changes a share by 10 to 60% of itself, and typically moves a centre by 0.1 eV, or by 0.3 for an early metal's d and 0.7 for a metal's p."}, "notes": ["Our DFT code projects the states on free atoms' orbitals, made orthogonal by Löwdin's method, and our own script averages over energy, so counts and shares are approximate.", "A shell's centre is the mean energy of the middle 80% of its filled states, over all its element's atoms, and its marks are the means around their 10% and 90% points. Its count includes its share of the bonds, so a formally empty shell has one too.", "What a shell has below the lowest energy that is counted, as in the 2s bands of N, O and F, is left out, so its count can be short.", "Energies are from the Fermi level, and states are counted down to −12 eV, or −17 for As 4s. A shell may have gaps between its marks, so its centre is a mean and needn't be a level. Weight in a distant band can pull a mark far out, and the centre too.", "Densities of states are of both spins, and are converged to about 5%, except beside narrow peaks and in dips. Those at the Fermi level are averaged over about 0.1 eV, so beside a steep edge they take in its tail.", "The rest of the states lies in shells that aren't named, such as most elements' outer s, or in no orbital, as between the atoms. Most metals' empty p shells aren't projected on, so their neighbours' counts and shares take in part of that weight.", "The empty d shell of Ca is projected on for the shares, and not for the counts.", "The d shell of Ca is wide enough to take in part of the neighbours' states, so its weight at the Fermi level can be too high."], "structure": {"cell": {"a": 4.585, "c": 23.429}, "sites": [["Ca", "4e", 0, 0, 0.3037], ["Ca", "8g", 0, 0.5, 0.083], ["As", "2a", 0, 0, 0], ["As", "4e", 0, 0, 0.1755], ["O", "4e", 0, 0, 0.3996]], "relaxed_in": "r²SCAN", "starting_structure": "a calculated one from the Alexandria database"}, "values": {"filled_shells": {"As 4s": {"electrons_per_atom": 1.8, "centre_eV": -9.11, "lower_mark_eV": -9.3, "upper_mark_eV": -8.9}, "As 4p": {"electrons_per_atom": 4.8, "centre_eV": -0.87, "lower_mark_eV": -2.0, "upper_mark_eV": -0.2}, "O 2p": {"electrons_per_atom": 5.4, "centre_eV": -2.77, "lower_mark_eV": -3.3, "upper_mark_eV": -1.9}}, "states_at_the_fermi_level_per_eV_per_atom": 0.43, "mean_states_per_eV_per_atom_in_ranges_from_the_fermi_level": {"−1.5 to 0 eV": 0.86, "−0.3 to 0 eV": 0.73, "0 to 0.3 eV": 0.26, "0 to 1.5 eV": 0.061}, "shares_at_the_fermi_level_percent": {"As 4p": 78, "Ca 3d": 15, "O 2p": 4, "the rest": 3}, "states_at_the_fermi_level_per_eV_per_atom_of_its_element": {"Ca 3d": 0.12, "As 4s": 0.002, "As 4p": 1.22, "O 2p": 0.089}}, "ground_state": {"method": "r²SCAN", "program": "our DFT code", "energy_above_hull_meV_per_atom": 81, "magnetic_order": "none"}, "notes_on_the_results": {"notes": ["Within 1.5 eV of the Fermi level the density of states, per eV and atom and averaged over about 0.1 eV, is highest (1.29) at −0.45 eV. It stays above half of that from −1.13 to −0.08 eV. Within 1.5 eV of the Fermi level it is lowest (0.000) at +1.45 eV."]}, "run_times": {"this_property": ["Our DFT code, r²SCAN single point with density of states, 2 runs (11 atoms, 8×8×8 k-mesh, 15×15×15 k-mesh for the density of states): 32 to 34 s each on 16 vCPUs (AMD EPYC).", "Of these, the runs added for the analysis of the shells (methods run: r²SCAN) used 8.5 vCPU-minutes.", "Of these, the runs added for the analysis of the Fermi level (methods run: r²SCAN) used 9.1 vCPU-minutes.", "A calculation may also rest on runs that weren't added for it."]}}